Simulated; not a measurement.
{"series": "Guests making the same hops into vacancies of amorphous ZrB₂, in which only the guest changes", "guest": "Zn", "host": "amorphous ZrB₂", "what": "One Zn atom on a site of Zr, hopping into a vacancy of that site's element beside it. A real glass needn't diffuse by vacancies, which can close up, above all when it's warm.", "method": "Plane-wave PAW DFT in our DFT code, in neutral cells at the host's own lattice, with a Gaussian smearing of 0.1 eV and no vibrational terms. r²SCAN relaxed the atoms to about 0.025 eV/Å, and ran climbing-image elastic bands to 0.06, at the one k-point (¼, ¼, ¼) and without the program's default test that a top has only one unstable direction. Its energies are single points with a search for lower electronic states, on a shifted 2×2×2 mesh, with a smooth cutoff centred on 510 eV, and are extrapolated to no smearing. PBEsol and RPBE have the same structures, scaled to the host's volume in that functional, with no relaxation or search of their own, so a very low barrier can come out negative. They start from r²SCAN's state, or for a foreign guest from V to Ni afresh, with a moment on it.", "search": "The learned potential PET-MAD-S 1.6 tried 24 random vacancies, each with up to three of its nearest like atoms. 23 stayed open at both ends of a hop with a barrier, and each took its easiest such hop. r²SCAN ran 12 of them for the host's own atom, and these are among those that it confirmed. So they aren't a fair sample of all its sites, and probably favour that atom over a guest. A guest starts from that atom's band. The potential also relaxed three bowed paths for it, and r²SCAN ran the lowest that went another way, if that was about as low. Other neighbours' hops, and the vacancy's way back round the guest, weren't tried.", "definitions": "The substitution energy is that of exchanging a host atom for the guest, with both elements as reservoirs. It and the binding count from any lower state to which the host relaxed once its atom was put back (host_settled_by_eV). A vacancy's formation energy is against its own element too. The binding is positive where the guest makes the vacancy cheaper to form. The barrier is the path's top over its start. The activation over the host's own atom is the guest's barrier, less that atom's on the same hop and less the binding. An element's reference is its crystal, relaxed in each functional: hexagonal close-packed Zn; hexagonal close-packed Zr. A rate is (kT/h) exp(−barrier/kT), with that prefactor assumed, for a guest that is already at the start. It ignores the hop back, and so is no rate of diffusion. Neighbours lie within 0.45 Å of the sum of the two covalent radii. Charges and volumes are Bader's, and are null where the program warned of unstable basins at or beside the guest, and for Be, whose charges proved erratic. Moments are Hirshfeld's, and in a host that is otherwise no magnet a small one on the cell alone may be an artefact. atoms_near lists those within 3.6 Å of the guest, by their x, y and z from it in Å. band is at the one k-point, and gives each image's distance of the guest from its start in Å, and its energy in eV. Of the other bands, an unfinished one was usually stopped as too high, so its top is no saddle, and one to no well ends under 0.05 eV below its top. band's_warnings are the program's own codes. estimated_change_at_a_relaxed_volume_eV comes from the pressures and the bulk modulus, and isn't included in any value.", "lab_check": "This sort of host hasn't been checked. In metallic glasses, changes between guests in the main method's mean activation over the host's own atom missed those in measured activation energies of diffusion by 105% of their size.", "known_errors": "Sites differ, and one guest's barriers in one host scatter by a median 60% of their mean. A missed path leaves a barrier too high. Twice as many bowed paths from another seed moved 48 barriers by a mean of 0.000 eV (0.0% of their mean size). Going from the one k-point to the mesh moved 1309 barriers of voids and vacancies by a mean of 0.05 eV (5% of their mean size), and a 3×3×3 mesh then moved 16 voids' barriers by a mean of 0.02 eV (1% of their mean size). VASP's r²SCAN, on the same structures, differed from 23 barriers by a mean of 0.005 eV (0.5% of their mean size). The test of a top's order left 13 voids' barriers unchanged, 12 of them in metallic glasses. Three more, in trial cells of nitrides, gave no comparison, as the repeat found a lower start. No larger cell was tried.", "the_host": {"cells": "3 periodic cells with no surface, chosen from four or five for a low energy and no strong Bragg peak, though so small a cell can be partly ordered or demixed. Learned potentials quenched them from the melt (NEP89, under 1 GPa, at about 9 and 40 K/ps). The learned PET-MAD-S 1.6 annealed each briefly and kept whichever of 600 or more local disturbances, swaps of unlike atoms among them, lowered it, and r²SCAN relaxed it to about zero stress. Such a glass can still settle further, and a deposited film can be more porous, less pure or crystalline.", "atoms_in_a_cell": {"B": 80, "Zr": 40}, "in_r²SCAN_without_spin": {"density_g_cm3": 5.58, "one_cell's_rough_bulk_modulus_GPa": 190, "states_at_the_Fermi_level_per_eV_and_atom": 0.25, "mean_Bader_charges_e": {"B": -0.79, "Zr": 1.57}}}, "over_the_hops": {"on_Zr_sites": {"substitution_energy_eV": {"count": 4, "mean": {"r²SCAN": 2.64, "PBEsol": 2.7, "RPBE": 2.52}, "r²SCAN's_range": [2.19, 3.03], "r²SCAN's_standard_error": 0.17, "methods'_agreement_beyond_0.05_eV": {"on_each_member's_sign": {"agree": 4, "disagree": 0}, "on_each_pair's_order": {"agree": 5, "disagree": 0, "too_close_to_tell": 1}}}, "binding_to_the_vacancy_eV": {"count": 3, "mean": {"r²SCAN": 0.32, "PBEsol": 0.28, "RPBE": 0.3}, "r²SCAN's_range": [0.26, 0.41], "r²SCAN's_standard_error": 0.04, "methods'_agreement_beyond_0.05_eV": {"on_each_member's_sign": {"agree": 3, "disagree": 0}, "on_each_pair's_order": {"agree": 0, "disagree": 1, "too_close_to_tell": 2}}}, "barrier_eV": {"count": 2, "mean": {"r²SCAN": 0.53, "PBEsol": 0.53, "RPBE": 0.49}, "r²SCAN's_range": [0.22, 0.85], "r²SCAN's_standard_error": 0.32, "methods'_agreement_beyond_0.05_eV": {"on_each_member's_sign": {"agree": 2, "disagree": 0}, "on_each_pair's_order": {"agree": 1, "disagree": 0}}}, "activation_over_the_host's_own_atom_eV": {"count": 1, "mean": {"r²SCAN": -0.3, "PBEsol": -0.2, "RPBE": -0.48}, "methods'_agreement_beyond_0.05_eV": {"on_each_member's_sign": {"agree": 1, "disagree": 0}}}}}, "hops": [{"hop": 1, "cell": 1, "between_sites_of": "Zr", "no_binding": "The guest's places with and without the vacancy are 1.3 Å apart, so the difference between two sites might count as binding.", "doubts": ["At the start, the guest lies over 1 Å from its place in the hop of the host's own atom."], "barrier_eV": {"r²SCAN": 0.22, "PBEsol": 0.27, "RPBE": 0.24}, "end_over_start_eV": {"r²SCAN": -0.08, "PBEsol": -0.08, "RPBE": 0.01}, "substitution_energy_eV": {"r²SCAN": 2.72, "PBEsol": 2.76, "RPBE": 2.51}, "barrier_of_the_host's_own_atom_eV": {"r²SCAN": 1.09, "PBEsol": 1.2, "RPBE": 1.11}, "vacancy's_formation_energy_with_no_guest_eV": {"r²SCAN": 4.15, "PBEsol": 4.43, "RPBE": 3.87}, "barrier_in_VASP_on_the_same_structures_eV": {"r²SCAN": 0.22}, "log10_of_the_hop's_rate_per_s": {"100 °C": {"r²SCAN": 10.0, "PBEsol": 9.3, "RPBE": 9.7, "spread": 0.7}, "400 °C": {"r²SCAN": 11.5, "PBEsol": 11.2, "RPBE": 11.4, "spread": 0.3}}, "in_r²SCAN": {"with_no_vacancy": {"distance_from_the_site_Å": 0.7, "neighbours": {"B": {"count": 2, "shortest_Å": 2.24, "mean_Å": 2.24}, "Zr": {"count": 5, "shortest_Å": 2.85, "mean_Å": 3.0}}, "charge_e": 0.17, "volume_Å³": 14.9, "moment_μB": 0.0}, "at_the_start": {"neighbours": {"B": {"count": 3, "shortest_Å": 2.17, "mean_Å": 2.23}, "Zr": {"count": 3, "shortest_Å": 2.81, "mean_Å": 3.03}}, "charge_e": 0.41, "volume_Å³": 14.9, "moment_μB": 0.0, "atoms_near": "B 1.91 0.03 -1.04; B -1.16 -1.14 -1.50; B -1.76 1.38 0.50; B 2.34 -1.47 -0.21; B -0.43 -2.62 -0.87; Zr 0.07 2.42 1.42; B 1.03 0.42 2.65; B -2.18 -2.09 -0.50; B 1.27 -2.81 -0.33; Zr 1.05 -1.54 -2.49; Zr 2.91 0.66 1.04; B -1.48 2.75 -0.52; B 2.49 1.57 -1.19; B -2.77 1.44 -0.76; B 2.00 0.74 -2.61; B -2.17 1.46 2.18; B -1.22 -0.52 -3.15; Zr 1.45 -2.12 2.29; B 1.90 2.89 -0.24; Zr -3.35 -0.39 0.83; B 0.23 3.51 -0.69"}, "at_the_top": {"neighbours": {"B": {"count": 4, "shortest_Å": 2.09, "mean_Å": 2.26}, "Zr": {"count": 2, "shortest_Å": 2.91, "mean_Å": 2.94}}, "charge_e": 0.56, "volume_Å³": 13.7, "moment_μB": 0.0, "atoms_near": "B -0.90 -1.78 -0.61; B 2.14 -0.53 -0.10; B -1.56 0.96 1.44; B -1.07 2.14 0.31; B -2.51 0.86 0.15; B -0.94 -1.12 -2.27; B 2.27 0.16 -1.70; Zr 0.47 1.76 2.26; B 2.78 0.99 -0.28; Zr 1.34 -2.14 -1.59; B 0.58 2.94 0.18; B -1.68 0.63 -2.65; B -0.15 -3.21 0.06; B -1.88 -2.69 0.42; B 2.27 2.35 0.65; B 2.61 -2.03 0.69; B -0.60 2.20 -2.56; B -0.53 3.29 -1.04; Zr -3.18 -1.03 -1.30"}, "moving_most_across_the_top": "the guest", "at_the_end": {"neighbours": {"B": {"count": 6, "shortest_Å": 2.2, "mean_Å": 2.31}, "Zr": {"count": 4, "shortest_Å": 2.85, "mean_Å": 2.96}}, "charge_e": 0.45, "volume_Å³": 11.8, "moment_μB": 0.0}, "jump_Å": 1.99, "neighbours_left_behind": 2, "other_atoms_that_moved_over_1_Å": [], "band": [[0.0, 0.0], [0.5, 0.08], [1.1, 0.18], [1.4, 0.14], [1.8, 0.0], [1.9, -0.11], [2.0, -0.17]], "moved_with_spin": false, "rise_in_the_cell's_pressure_from_start_to_top_GPa": 0.14, "estimated_change_at_a_relaxed_volume_eV": {"barrier": 0.0}}}, {"hop": 2, "cell": 1, "between_sites_of": "Zr", "no_barrier": "From both sites the guest relaxed to within 1 Å of one place, so it makes no hop between them.", "doubts": ["At the start, the guest lies over 1 Å from its place in the hop of the host's own atom."], "substitution_energy_eV": {"r²SCAN": 3.03, "PBEsol": 3.27, "RPBE": 2.92}, "binding_to_the_vacancy_eV": {"r²SCAN": 0.26, "PBEsol": 0.35, "RPBE": 0.27}, "barrier_of_the_host's_own_atom_eV": {"r²SCAN": 1.7, "PBEsol": 1.94, "RPBE": 1.72}, "vacancy's_formation_energy_with_no_guest_eV": {"r²SCAN": 3.8, "PBEsol": 4.2, "RPBE": 3.57}, "in_r²SCAN": {"with_no_vacancy": {"distance_from_the_site_Å": 0.9, "neighbours": {"B": {"count": 3, "shortest_Å": 2.29, "mean_Å": 2.38}, "Zr": {"count": 6, "shortest_Å": 2.79, "mean_Å": 3.06}}, "charge_e": 0.09, "volume_Å³": 15.1, "moment_μB": 0.0}, "at_the_start": {"neighbours": {"B": {"count": 4, "shortest_Å": 2.28, "mean_Å": 2.34}, "Zr": {"count": 4, "shortest_Å": 2.85, "mean_Å": 3.05}}, "charge_e": 0.24, "volume_Å³": 15.3, "moment_μB": 0.0, "atoms_near": "B -0.15 -1.32 1.85; B -0.34 -2.24 0.42; B 0.74 1.90 1.18; B 1.62 -1.77 -0.39; Zr 0.88 2.50 -1.04; B 1.11 -1.78 -1.98; B -0.68 -0.07 2.82; Zr -0.02 0.10 -2.97; B -2.37 0.40 -1.87; B 0.12 1.66 2.63; Zr 2.78 0.08 -1.52; Zr -1.96 -2.06 -1.49; B -1.50 1.98 -2.09; B 0.47 -3.14 -0.95; B -2.38 0.61 2.37; B -3.39 -0.09 -0.45; Zr -2.73 -1.68 1.42; B 2.31 2.46 0.99; B -0.58 -2.92 2.02"}}}, {"hop": 3, "cell": 2, "between_sites_of": "Zr", "no_barrier": "From both sites the guest relaxed to within 1 Å of one place, so it makes no hop between them.", "doubts": ["At the start, the guest lies over 1 Å from its place in the hop of the host's own atom."], "substitution_energy_eV": {"r²SCAN": 2.64, "PBEsol": 2.6, "RPBE": 2.54}, "binding_to_the_vacancy_eV": {"r²SCAN": 0.41, "PBEsol": 0.23, "RPBE": 0.33}, "barrier_of_the_host's_own_atom_eV": {"r²SCAN": 1.54, "PBEsol": 1.71, "RPBE": 1.58}, "vacancy's_formation_energy_with_no_guest_eV": {"r²SCAN": 5.12, "PBEsol": 5.4, "RPBE": 4.78}, "in_r²SCAN": {"with_no_vacancy": {"distance_from_the_site_Å": 0.4, "neighbours": {"B": {"count": 6, "shortest_Å": 2.26, "mean_Å": 2.37}, "Zr": {"count": 5, "shortest_Å": 2.91, "mean_Å": 3.0}}, "charge_e": 0.43, "volume_Å³": 12.2, "moment_μB": 0.0}, "at_the_start": {"neighbours": {"B": {"count": 4, "shortest_Å": 2.07, "mean_Å": 2.12}, "Zr": {"count": 3, "shortest_Å": 2.86, "mean_Å": 3.02}}, "charge_e": 0.49, "volume_Å³": 13.7, "moment_μB": 0.0, "atoms_near": "B -0.81 -1.78 -0.69; B 1.24 0.35 -1.65; B 0.52 1.02 1.78; B -1.69 -1.21 0.75; B 0.41 1.78 -2.15; Zr 2.10 1.94 0.15; B -0.35 2.44 1.53; B -2.95 -0.08 0.24; Zr -1.85 0.67 2.28; B 2.92 -0.04 -1.18; B 2.18 0.55 2.23; Zr -0.73 -0.76 -2.99; B 0.47 -3.01 -1.10; B -1.46 -1.79 2.41"}}}, {"hop": 4, "cell": 3, "between_sites_of": "Zr", "doubts": ["Some of these results are doubtful; see the notes after them."], "barrier_eV": {"r²SCAN": 0.85, "PBEsol": 0.8, "RPBE": 0.75}, "end_over_start_eV": {"r²SCAN": 0.33, "PBEsol": 0.33, "RPBE": 0.29}, "substitution_energy_eV": {"r²SCAN": 2.19, "PBEsol": 2.17, "RPBE": 2.12}, "binding_to_the_vacancy_eV": {"r²SCAN": 0.3, "PBEsol": 0.25, "RPBE": 0.31}, "activation_over_the_host's_own_atom_eV": {"r²SCAN": -0.3, "PBEsol": -0.2, "RPBE": -0.48}, "barrier_of_the_host's_own_atom_eV": {"r²SCAN": 0.85, "PBEsol": 0.74, "RPBE": 0.92}, "vacancy's_formation_energy_with_no_guest_eV": {"r²SCAN": 3.72, "PBEsol": 4.1, "RPBE": 3.45}, "log10_of_the_hop's_rate_per_s": {"100 °C": {"r²SCAN": 1.4, "PBEsol": 2.1, "RPBE": 2.8, "spread": 1.4}, "400 °C": {"r²SCAN": 6.8, "PBEsol": 7.2, "RPBE": 7.6, "spread": 0.8}}, "in_r²SCAN": {"with_no_vacancy": {"distance_from_the_site_Å": 0.3, "neighbours": {"B": {"count": 5, "shortest_Å": 2.17, "mean_Å": 2.23}, "Zr": {"count": 5, "shortest_Å": 2.96, "mean_Å": 3.07}}, "charge_e": 0.43, "volume_Å³": 12.4, "moment_μB": 0.0}, "at_the_start": {"neighbours": {"B": {"count": 4, "shortest_Å": 2.14, "mean_Å": 2.22}, "Zr": {"count": 4, "shortest_Å": 2.96, "mean_Å": 3.13}}, "charge_e": 0.52, "volume_Å³": 14.4, "moment_μB": 0.0, "atoms_near": "B -0.13 -0.46 2.08; B 1.43 -0.03 -1.60; B -1.63 0.25 1.51; B 0.04 -1.00 -2.14; B -1.61 -0.37 -1.90; B 2.53 0.04 -0.32; B 0.66 -2.13 1.80; Zr -0.25 1.64 -2.46; Zr 1.67 -2.42 -0.87; Zr -2.69 1.55 -0.41; B -0.17 -3.06 0.71; B -2.99 -0.69 0.84; B -1.88 1.95 1.89; Zr 2.53 -0.42 2.15; Zr -1.39 -2.91 -1.39"}, "at_the_top": {"neighbours": {"B": {"count": 3, "shortest_Å": 2.23, "mean_Å": 2.28}, "Zr": {"count": 3, "shortest_Å": 3.18, "mean_Å": 3.26}}, "charge_e": 0.55, "volume_Å³": 16.7, "moment_μB": 0.0, "atoms_near": "B -0.23 -1.88 1.16; B -1.79 -1.26 0.64; B -2.05 0.45 1.03; B -1.61 1.92 -0.02; B 2.40 -1.42 -1.21; B 1.26 -1.50 -2.42; Zr -2.90 0.07 -1.31; B -1.57 1.95 -1.96; Zr 2.36 -1.86 1.26; B 0.29 -1.85 2.74; Zr -0.41 0.15 -3.31; B 3.35 -0.31 -0.32; B 2.10 2.44 -1.16; B 1.04 2.25 -2.53"}, "moving_most_across_the_top": "the guest", "at_the_end": {"neighbours": {"B": {"count": 5, "shortest_Å": 2.19, "mean_Å": 2.29}, "Zr": {"count": 4, "shortest_Å": 3.02, "mean_Å": 3.13}}, "charge_e": 0.48, "volume_Å³": 15.1, "moment_μB": 0.0}, "jump_Å": 3.65, "neighbours_left_behind": 8, "other_atoms_that_moved_over_1_Å": [], "band": [[0.0, 0.0], [0.6, 0.14], [1.1, 0.58], [1.7, 0.88], [2.2, 0.74], [2.7, 0.63], [3.2, 0.49], [3.6, 0.38]], "other_bands'_tops_eV": ["0.88"], "moved_with_spin": false, "rise_in_the_cell's_pressure_from_start_to_top_GPa": -0.44, "estimated_change_at_a_relaxed_volume_eV": {"barrier": -0.01}}, "notes_on_the_results": {"doubts": ["At the end, the guest lies over 1 Å from its place in the hop of the host's own atom."]}}], "run_times": ["r²SCAN relaxations and elastic bands in our DFT code, for a hop into a vacancy, 4 runs (119 atoms): 21 to 36 s each on one H200.", "searches for lower electronic states, and single points in r²SCAN, PBEsol and RPBE, in our DFT code, 5 runs (119 to 120 atoms): 20 to 60 s each on one H200.", "a search for paths on the learned potential PET-MAD-S 1.6, 4 runs (119 atoms): 43 to 746 s each on 4 vCPUs (Intel Xeon).", "r²SCAN relaxations and elastic bands in our DFT code, for a hop into a vacancy, 4 runs (119 atoms): 15 to 29 s each on one H100.", "searches for lower electronic states, and single points in r²SCAN, PBEsol and RPBE, in our DFT code, 10 runs (119 to 120 atoms): 22 to 59 s each on one H100.", "r²SCAN relaxations in our DFT code, of a guest on the host's site, 4 runs (120 atoms): 81 to 126 s each on 8 vCPUs (AMD EPYC 9755).", "r²SCAN relaxation of an element's crystal in our DFT code, 2 runs (2 atoms): 9 to 12 s each on 8 vCPUs (AMD EPYC).", "PBEsol relaxation of an element's crystal in our DFT code, 2 runs (2 atoms): 6 to 8 s each on 8 vCPUs (AMD EPYC).", "RPBE relaxation of an element's crystal in our DFT code, 2 runs (2 atoms): 7 to 9 s each on 8 vCPUs (AMD EPYC)."]}